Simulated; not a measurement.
{"formula": "K2NaHgCl5", "space_group": "Cmc2_1", "property": "electric field gradients and quadrupole couplings", "method": {"name": "r²SCAN+rVV10", "program": "dft", "known_error": "These runs use's own PAW data, which differ from the ground state's."}, "notes": ["The gradients are for atoms at rest. Vzz is the tensor's principal value of largest size. A coupling is the size of eQVzz/h, for the isotope's tabulated quadrupole moment Q (Stone, IAEA, INDC(NDS)-0833, 2021). A site's number counts its element's sites in the structure's order.", "Spin–orbit coupling is left out, which can move the gradients at and beside Hg. In our tests it moved some heavy elements' by next to nothing, and Bi's in Bi₂Se₃ by over half.", "We haven't compared a gradient at Hg with measurement, so the known error doesn't cover it.", "The remaining notes are on the crystal's structure and ground state.", "The gap of a halide in r²SCAN+rVV10 is typically 25 to 35% too narrow, by our tests."], "caution": "Some of these results are doubtful; see the notes after them.", "values": {"sites": {"K1": {"Vzz_1e21_V_per_m2": -2.13, "asymmetry": 0.62, "isotope": "39K", "quadrupole_coupling_size_MHz": 3.1, "highest_NQR_line_MHz": 1.65}, "K2": {"Vzz_1e21_V_per_m2": -1.07, "asymmetry": 0.98, "isotope": "39K", "quadrupole_coupling_size_MHz": 1.56, "highest_NQR_line_MHz": 0.897}, "Na": {"Vzz_1e21_V_per_m2": -1.2, "asymmetry": 0.83, "isotope": "23Na", "quadrupole_coupling_size_MHz": 3.02, "highest_NQR_line_MHz": 1.67}, "Hg": {"Vzz_1e21_V_per_m2": -15.2, "asymmetry": 0.61, "Vzz_axis": "towards a neighbouring Cl", "isotope": "201Hg", "quadrupole_coupling_size_MHz": 142, "highest_NQR_line_MHz": 75.2}, "Cl1": {"Vzz_1e21_V_per_m2": 11.3, "asymmetry": 0.12, "isotope": "35Cl", "quadrupole_coupling_size_MHz": 22.2, "highest_NQR_line_MHz": 11.1}, "Cl2": {"Vzz_1e21_V_per_m2": -7.57, "asymmetry": 0.62, "isotope": "35Cl", "quadrupole_coupling_size_MHz": 14.9, "highest_NQR_line_MHz": 7.93}, "Cl3": {"Vzz_1e21_V_per_m2": -6.58, "asymmetry": 0.81, "isotope": "35Cl", "quadrupole_coupling_size_MHz": 13.0, "highest_NQR_line_MHz": 7.18}, "Cl4": {"Vzz_1e21_V_per_m2": 12.6, "asymmetry": 0.1, "isotope": "35Cl", "quadrupole_coupling_size_MHz": 24.8, "highest_NQR_line_MHz": 12.4}, "Cl5": {"Vzz_1e21_V_per_m2": -0.76, "asymmetry": 0.46, "isotope": "35Cl", "quadrupole_coupling_size_MHz": 1.51, "highest_NQR_line_MHz": 0.781}}}, "structure": {"cell": {"a": 4.172, "b": 17.206, "c": 13.415}, "sites": [["K", "4a", 0, 0.0961, 0], ["K", "4a", 0, 0.1374, 0.3802], ["Na", "4a", 0, 0.4618, 0.223], ["Hg", "4a", 0, 0.219, 0.6556], ["Cl", "4a", 0, 0.0714, 0.6146], ["Cl", "4a", 0, 0.2711, 0.0174], ["Cl", "4a", 0, 0.3056, 0.2882], ["Cl", "4a", 0, 0.3671, 0.6804], ["Cl", "4a", 0, 0.4928, 0.905]], "relaxed_in": "r²SCAN+rVV10", "starting_structure": "a calculated one from the Alexandria database"}, "ground_state": {"method": "r²SCAN+rVV10", "program": "dft", "energy_above_hull_meV_per_atom": 43, "magnetic_order": "none"}, "notes_on_the_results": {"notes": ["Where the asymmetry is near 1, Vzz's sign and axis say little."]}, "run_times": {"this_property": ["r²SCAN+rVV10 single point with electric field gradients (18 atoms, 96 k-points): 52 s on 4 vCPUs (Intel Xeon)."]}}